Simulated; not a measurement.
{"formula": "RbNaI2", "space_group": "R-3m", "property": "electric field gradients and quadrupole couplings", "method": {"name": "r²SCAN+rVV10", "program": "dft", "known_error": "In our tests on 74 crystals, 83 quadrupole couplings of various elements lay typically 10% from the measured ones, and within 25% four times in five, though small ones can be far off."}, "notes": ["The gradients are for atoms at rest. Vzz is the tensor's principal value of largest size. A coupling is the size of eQVzz/h, for the isotope's tabulated quadrupole moment Q (Stone, IAEA, INDC(NDS)-0833, 2021).", "Spin–orbit coupling is left out, which can move the gradients at and beside I. In our tests it moved some heavy elements' by next to nothing, and Bi's in Bi₂Se₃ by over half.", "The remaining notes are on the crystal's structure and ground state.", "The gap of a halide in r²SCAN+rVV10 is typically 25 to 35% too narrow, by our tests.", "With spin–orbit coupling a gap in r²SCAN+rVV10 is usually too narrow, so it needn't be nearer the real one than the gap without."], "values": {"sites": {"Rb": {"Vzz_1e21_V_per_m2": -2.04, "asymmetry": 0.0, "isotope": "87Rb", "quadrupole_coupling_size_MHz": 6.58, "highest_NQR_line_MHz": 3.29}, "Na": {"Vzz_1e21_V_per_m2": 0.153, "asymmetry": 0.0, "isotope": "23Na", "quadrupole_coupling_size_MHz": 0.385, "highest_NQR_line_MHz": 0.192}, "I": {"Vzz_1e21_V_per_m2": -0.41, "asymmetry": 0.0, "Vzz_axis": "along c", "isotope": "127I", "quadrupole_coupling_size_MHz": 6.81, "highest_NQR_line_MHz": 2.04}}}, "structure": {"cell": {"a": 4.786, "c": 24.253}, "sites": [["Rb", "3a", 0, 0, 0], ["Na", "3b", 0, 0, 0.5], ["I", "6c", 0, 0, 0.2382]], "relaxed_in": "r²SCAN+rVV10", "starting_structure": "a calculated one from the Alexandria database"}, "ground_state": {"method": "r²SCAN+rVV10", "program": "dft", "energy_above_hull_meV_per_atom": 18, "magnetic_order": "none"}, "notes_on_the_results": {"notes": ["By Löwdin's projections, I's p orbital along the axis of Vzz holds 1.91 electrons, and the two across it 1.91 each on average. These counts move charge from anions to cations, so they compare only between sites with like neighbours, and to about 0.03 electron. In our tests an imbalance of under 0.2 electron followed the gradient poorly."]}, "run_times": {"this_property": ["r²SCAN+rVV10 single point with electric field gradients (4 atoms, 256 k-points): 9 s on 4 vCPUs (Intel Xeon).", "r²SCAN+rVV10 single point (4 atoms, 256 k-points): 11 s on 4 vCPUs (Intel Xeon).", "Together these used 80 vCPU-seconds."]}}